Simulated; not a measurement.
{"material": "amorphous HfAl₂O₅", "defect": "interstitial Na", "method": "These results are calculated by density functional theory, in the hybrid HSE06 unless a key names another functional. The film is modelled by 6 periodic cells, with no surface, which were chosen from 8 for a low energy and a wide gap. First the learned potential PET-MAD-S 1.6 quenched them from the melt at about 70 K/ps, with springs to keep hot anions from pairing. r²SCAN then aged each by keeping whichever of over 100 local disturbances lowered it, and r²SCAN+rVV10 relaxed it to zero stress. Plain r²SCAN then relaxed its atoms once more. Each site is a random hollow of a cell. The film only relaxes about the defect, and isn't melted or annealed with it, so an impurity that was there during growth may be bonded otherwise. The search can move the defect by a bond or more, and to another place at each charge. Our plane-wave PAW DFT code relaxed each charge at fixed volume and spin, first in r²SCAN (500 eV) from distorted starts and from the neighbouring charges' structures, and then in HSE06 (450 eV) from the best of those, at the k-point (¼, ¼, ¼), with Γ too for the band edges. Spin–orbit coupling and zero-point motion are left out. Charged cells have Kumagai and Oba's correction, and vertical levels that of Gake et al., both in our own code, with the film's dielectric constants from perturbation theory in r²SCAN, at Γ in one to three of its cells.", "known_error": "In our tests, mostly on vacancies, H and main-group guests in oxides and nitrides, a site's thermodynamic level in HSE06 moved by 0.05 eV in VASP at the same structures (root mean square), by 0.2 in a cell four times as large, and by 0.2 with 60% more starts, which moved a mean of six sites by 0.1. Most hardly moved, and a few by 1 eV or more. Those starts moved HSE06's vertical levels by 0.4 eV, and formation energies in both HSE06 and r²SCAN by 0.2, apart from two sites in Si₃N₄. Where we compared them, HSE06's gaps of such cells lay from about 1.5 eV under measured ones (SiO₂ and AlN) to about 1 over (Nb₂O₅), so whether a level near an edge is in a real film's gap isn't settled.", "check_against_measurements": "In HSE06, eleven vertical levels in amorphous oxides were 0.9 eV from measured absorption, photoemission and detrapping energies (root mean square), which misses our bar of 0.6, though an absorption also has the attraction that these leave out. The error in a change was 1.2 eV, against 2.1 for predicting none. HSE06's thermodynamic levels in two silicate glasses failed against redox potentials in melts: under 80% of pairs were in order, and changes were worse than predicting none. A melt compensates each charge and these cells don't, and the errors follow the defect's charge, by about 1 eV for each unit.", "definitions": "A level is the Fermi level at which two relaxed charges are equal in energy, whatever barrier lies between them. A vertical level keeps the atoms of its first charge, and has no attraction between electron and hole. Each method's edges are its own highest filled and lowest empty levels of the same cell with nothing added. They can be tail states, and they and the film's own traps can lie on the miscoordinated atoms that a fast quench leaves. U is the level at which a charge gains an electron less that at which it loses one. It is given only at sites where every carrier is on or beside the defect, and the spin on the Na changes in both steps with no bond between anions made or broken, so its mean needn't be the difference of the mean levels. A carrier counts as spread if under about half of it lies in a sphere of 15 atoms' volume. So small a cell can't hold a shallow, hydrogen-like state. A state with no unpaired electron is spin-restricted. Each method has its own state of each charge, which is the lowest that it found, except that one with a spread carrier has to be 0.7 eV lower to count, and one with a carrier trapped elsewhere 0.5 eV. Charges that weren't tried can be lower, as the film itself can trap further carriers. A bond is any contact within 0.45 Å of the covalent radii's sum that no third atom bridges at over 80°. Formation energies have the Fermi level at the method's own valence edge, and exchange atoms with bcc Na. They leave out what the glass itself gained, where undoing the defect shows a gain. If the Na held all the change, its formal valence would be the charge. An atom's spin or share is that in its Voronoi cell.", "charges_tried": ["+1", "0"], "site": "3 of 6", "place_angstrom": [8.77, 10.59, 4.92], "the_host_cells_atoms_by_number_of_bonds_in_r2scan": {"Al": {"4": 9, "5": 15, "6": 4}, "Hf": {"6": 4, "7": 8, "8": 2}, "O": {"2": 1, "3": 47, "4": 22}}, "structure_before_relaxing_made_from_the_r2scan_host": {"lattice_angstrom": [[10.481, 0.263, -0.038], [0.264, 10.59, -0.136], [-0.039, -0.135, 10.837]], "positions_angstrom": {"Al1": [2.54, 3.18, 4.39], "Al2": [7.61, 3.88, 3.61], "Al3": [4.09, 4.8, 6.17], "Al4": [2.14, 8.14, 10.09], "Al5": [4.67, 5.15, 3.28], "Al6": [9.76, 1.92, 10.57], "Al7": [1.59, 0.49, 8.94], "Al8": [3.72, 10.26, 3.5], "Al9": [9.7, 6.68, 6.04], "Al10": [6.31, 9.16, 2.06], "Al11": [3.95, 3.42, 10.56], "Al12": [9.69, 4.06, 1.84], "Al13": [10.24, 7.91, 8.89], "Al14": [7.59, 6.3, 1.47], "Al15": [4.96, 1.39, 8.42], "Al16": [0.6, 8.87, 3.81], "Al17": [2.54, 2.82, 7.79], "Al18": [7.03, 5.8, 5.54], "Al19": [2.71, 5.88, 8.88], "Al20": [3.35, 7.82, 2.44], "Al21": [9.65, 8.5, 0.91], "Al22": [8.26, 8.24, 3.76], "Al23": [1.1, 8.61, 6.72], "Al24": [0.82, 0.79, 4.53], "Al25": [1.73, 5.48, 1.15], "Al26": [1.81, 6.0, 4.28], "Al27": [3.59, 10.35, 6.35], "Al28": [10.05, 3.88, 5.13], "Hf29": [7.59, 8.49, 7.12], "Hf30": [4.67, 6.72, 10.85], "Hf31": [1.92, 1.95, 1.38], "Hf32": [9.55, 1.03, 7.12], "Hf33": [7.17, 3.52, 10.49], "Hf34": [4.58, 7.74, 7.24], "Hf35": [7.5, 0.05, 9.79], "Hf36": [8.48, 0.85, 2.29], "Hf37": [7.74, 6.49, 9.3], "Hf38": [5.11, 1.92, 2.23], "Hf39": [4.42, 10.18, 0.06], "Hf40": [10.28, 4.29, 8.42], "Hf41": [7.05, 3.12, 7.06], "Hf42": [6.4, 0.3, 5.38], "O43": [5.92, 7.19, 5.9], "O44": [7.96, 4.56, 1.71], "O45": [9.86, 8.2, 7.03], "O46": [2.31, 8.97, 3.36], "O47": [3.54, 5.99, 7.27], "O48": [9.78, 6.16, 9.02], "O49": [5.51, 3.45, 0.78], "O50": [1.46, 7.47, 8.39], "O51": [1.8, 4.37, 8.51], "O52": [10.19, 2.38, 1.48], "O53": [0.83, 7.2, 5.14], "O54": [5.82, 8.59, 0.39], "O55": [3.98, 3.45, 3.28], "O56": [5.61, 10.54, 9.31], "O57": [8.08, 6.46, 7.06], "O58": [5.83, 0.27, 1.38], "O59": [9.23, 0.88, 9.25], "O60": [10.29, 5.06, 6.48], "O61": [0.83, 10.07, 7.77], "O62": [8.57, 6.69, 4.64], "O63": [2.51, 3.87, 0.84], "O64": [0.13, 5.12, 1.5], "O65": [9.0, 2.91, 7.6], "O66": [8.76, 10.03, 0.68], "O67": [7.3, 4.57, 8.74], "O68": [1.02, 1.2, 10.51], "O69": [7.99, 1.82, 0.42], "O70": [9.35, 3.62, 10.21], "O71": [10.23, 0.31, 3.19], "O72": [5.78, 4.56, 6.37], "O73": [2.15, 6.3, 10.61], "O74": [7.14, 7.6, 2.54], "O75": [0.38, 8.28, 10.57], "O76": [5.58, 1.7, 6.75], "O77": [7.02, 2.29, 3.01], "O78": [7.91, 10.47, 7.52], "O79": [7.94, 1.5, 5.73], "O80": [4.77, 8.89, 3.0], "O81": [2.9, 8.75, 6.54], "O82": [3.98, 2.82, 8.86], "O83": [4.47, 6.33, 1.99], "O84": [0.94, 2.09, 8.15], "O85": [2.09, 6.49, 2.61], "O86": [7.81, 9.14, 5.25], "O87": [3.59, 5.64, 4.64], "O88": [0.47, 9.8, 5.34], "O89": [3.74, 1.65, 11.16], "O90": [6.23, 7.64, 8.49], "O91": [0.09, 1.95, 5.62], "O92": [8.02, 4.15, 5.43], "O93": [2.73, 9.84, 9.73], "O94": [4.16, 5.06, 9.86], "O95": [9.83, 8.37, 2.75], "O96": [8.5, 8.55, 9.11], "O97": [3.12, 0.86, 7.83], "O98": [5.28, 9.72, 6.41], "O99": [4.96, 0.77, 4.01], "O100": [6.61, 2.11, 9.07], "O101": [3.21, 0.46, 2.07], "O102": [6.57, 5.88, 0.04], "O103": [3.09, 3.32, 6.12], "O104": [1.64, 2.03, 3.42], "O105": [3.3, 8.44, 0.77], "O106": [1.22, 4.37, 4.44], "O107": [2.6, 0.41, 5.05], "O108": [7.59, 10.04, 3.11], "O109": [8.67, 7.14, 0.4], "O110": [3.78, 7.56, 9.22], "O111": [6.33, 5.11, 3.8], "O112": [9.38, 3.67, 3.52], "Na113": [8.77, 10.59, 4.92]}}, "gap_in_hse06_ev": 5.73, "gap_in_r2scan_ev": 4.53, "levels": [{"charges": "+1/0", "above_valence_edge_in_hse06_ev": 5.4, "below_conduction_edge_in_hse06_ev": 0.33, "above_valence_edge_in_r2scan_ev": 4.56, "notes_on_hse06": ["Here the spin changes on the atoms beside the Na, and hardly on the Na itself."]}], "vertical_levels": [{"from_charge": "0", "to_charge": "+1", "above_valence_edge_in_hse06_ev": 3.63, "below_conduction_edge_in_hse06_ev": 2.1}], "states_in_hse06": [{"charge": "+1", "unpaired_electrons": 0, "lowest_of_the_charges_tried_at_fermi_levels": "below 5.40 eV", "formation_energy_in_r2scan_ev": -1.74, "correction_included_in_hse06_ev": 0.22, "bonds_of_the_added_Na": "O at 2.11, O at 2.11, O at 2.12, O at 2.15, O at 2.29, O at 2.75 Å", "unpaired_electrons_tried_in_either_method": [0], "starts": {"HSE06": 2, "r²SCAN": 9}, "largest_force_ev_per_angstrom": 0.016, "relaxed_positions_of_atoms_that_moved_over_0.15_angstrom": {"Al1": [2.6, 3.04, 4.42], "Al16": [0.79, 8.42, 3.87], "Al26": [1.86, 5.82, 4.25], "Hf32": [9.52, 1.18, 7.26], "Hf36": [8.41, 0.89, 2.16], "Hf42": [6.2, 0.37, 5.56], "O52": [10.23, 2.51, 1.42], "O53": [0.84, 7.01, 5.06], "O71": [10.09, 0.55, 3.13], "O76": [5.47, 1.78, 6.82], "O79": [7.84, 1.52, 5.88], "O86": [7.66, 9.2, 5.21], "O88": [0.59, 9.61, 5.19], "O91": [0.04, 1.81, 5.58], "O106": [1.26, 4.22, 4.42], "O108": [7.68, 9.98, 3.0], "Na113": [9.15, 10.59, 4.64]}}, {"charge": "0", "unpaired_electrons": 1, "carriers": "on or beside the defect", "lowest_of_the_charges_tried_at_fermi_levels": "above 5.40 eV", "formation_energy_in_r2scan_ev": 2.82, "bonds_of_the_added_Na": "O at 2.14, O at 2.14, O at 2.14, O at 2.15, O at 2.29, O at 2.77 Å", "atoms_with_most_spin": [{"atom": "Hf32", "spin": 0.34, "from_the_added_atom_angstrom": 2.8, "bonds": "O at 2.01, O at 2.06, O at 2.11, O at 2.13, O at 2.21, O at 2.31 Å"}, {"atom": "Hf29", "spin": 0.2, "from_the_added_atom_angstrom": 3.3, "bonds": "O at 1.99, O at 1.99, O at 2.10, O at 2.13, O at 2.16, O at 2.22 Å"}], "other_minima": [{"uncorrected_energy_over_this_in_hse06_ev": -0.39, "unpaired_electrons": 1, "carriers": "some trapped elsewhere in the film"}, {"uncorrected_energy_over_this_in_hse06_ev": -0.25, "unpaired_electrons": 1, "carriers": "some trapped elsewhere in the film"}], "unpaired_electrons_tried_in_either_method": [1], "starts": {"HSE06": 3, "r²SCAN": 17}, "largest_force_ev_per_angstrom": 0.038, "relaxed_positions_of_atoms_that_moved_over_0.15_angstrom": {"Al1": [2.58, 3.04, 4.44], "Al16": [0.79, 8.4, 3.88], "Al24": [0.83, 0.67, 4.42], "Al26": [1.85, 5.8, 4.24], "Al27": [3.35, 10.31, 6.41], "Hf29": [7.94, 8.62, 7.1], "Hf32": [9.64, 1.18, 7.23], "Hf36": [8.41, 0.89, 2.15], "Hf42": [6.14, 0.35, 5.68], "O43": [5.78, 7.08, 5.8], "O45": [9.99, 8.06, 6.97], "O53": [0.81, 6.97, 5.01], "O56": [5.48, 10.66, 9.47], "O61": [0.94, 10.15, 7.7], "O71": [10.08, 0.52, 3.14], "O76": [5.4, 1.82, 6.83], "O78": [7.24, 10.39, 7.68], "O79": [7.82, 1.46, 6.0], "O82": [3.87, 2.79, 8.98], "O86": [7.61, 9.17, 5.21], "O88": [0.6, 9.6, 5.19], "O90": [6.35, 7.76, 8.39], "O96": [8.65, 8.62, 9.08], "O98": [5.02, 9.74, 6.38], "O106": [1.25, 4.21, 4.42], "O108": [7.72, 9.94, 2.98], "Na113": [9.12, 10.58, 4.68]}}]}